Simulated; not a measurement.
{"material": "amorphous Hf₀.₇Nb₀.₃O₁.₈₄N₀.₂ on InGaAs₂", "family": "amorphous insulators on silicon, germanium and other cubic channels", "design": {"channel": "InGaAs2", "host": "Hf", "guest": "Nb", "share": 0.3, "nitrogen": 0.1}, "what": "one cell of amorphous Hf₀.₇Nb₀.₃O₁.₈₄N₀.₂", "formula": "Hf23Nb10N6O62", "method": "Quenched from the melt with the learned potential PET-MAD, which also gave the vibrations, and relaxed with its cell in r²SCAN (our DFT code). The gap with vibrations is from one snapshot, so its difference from the gap at rest is noisy. A gap is at Γ. It passes over one filled level for every 20 anions, and up to as many empty ones that are spread over fewer than ten atoms. The optical permittivity is from r²SCAN in VASP.", "check_against_measurements": {"summary": "This method failed its check, against internal photoemission from one group on 12 channels and photoemission from seven groups on silicon. Between channels, a change in the insulator's conduction edge over the channel's valence edge was 0.68 eV off (root mean square), where 0.5 was allowed and predicting no change gives 0.70. A change of insulator was 0.69 eV off for electrons, against 0.64, and 0.87 for holes, against 0.92. Without silica, both were about twice as far off as predicting no change. Against internal photoemission, the conduction edges of insulators other than silica lay 0.5 eV too low on silicon, on average, and 0.5 eV too high on germanium. Barriers for holes were 0.7 eV too high on average, and Al₂O₃'s and HfO₂'s on silicon 0.9 to 2.3 eV too high. Nine of the alloy channels weren't compared, SiGe among them. The channel's gap, which the barrier for electrons subtracts, is unchecked, as are the density, the permittivity and the bonds.", "properties": {}}, "caveats": ["By our own rule, a cell is partly crystallised if its cations' strongest Bragg peak is over half a perfect crystal's. Glassy ones have 0.15 to 0.4 of it, and some lie between.", "The hybrid's gaps of these glasses can miss those of real films by about 2 eV either way. Silica's is 9.9 eV against a measured 8.9 (Afanas'ev and Stesmans, 2000)."], "quench_ps": 13.8, "partly_crystallised": false, "density_g_cm3": 6.997, "optical_permittivity_zz": 4.408, "gap_ev": {"r2scan": 3.492, "hse06": 4.481, "dielectric_dependent_pbe0": 5.041, "dielectric_dependent_pbe0_with_vibrations": 4.746}, "cations": {"Hf": {"anions_around": 5.957, "median_bond_angstrom": 2.101}, "Nb": {"anions_around": 5.5, "median_bond_angstrom": 1.974}}, "largest_force_left_ev_angstrom": 0.052, "structure_from_learned_potential": {"lattice_angstrom": [[11.345, 0.0, 0.0], [0.0, 11.345, 0.0], [0.0, 0.0, 11.345]], "sites_fractional": [["Hf", 0.9248, 0.1944, 0.8996], ["Hf", 0.7035, 0.3559, 0.9938], ["O", 0.7, 0.4114, 0.6309], ["O", 0.7373, 0.8027, 0.9179], ["Nb", 0.343, 0.3785, 0.1364], ["O", 0.1217, 0.3433, 0.6542], ["O", 0.0295, 0.2519, 0.0375], ["Hf", 0.2274, 0.8355, 0.3151], ["O", 0.4283, 0.9621, 0.6261], ["O", 0.8443, 0.4679, 0.9996], ["Hf", 0.6099, 0.1038, 0.4265], ["N", 0.9497, 0.4677, 0.5688], ["O", 0.2291, 0.0584, 0.3586], ["Nb", 0.495, 0.9932, 0.774], ["Nb", 0.7893, 0.9396, 0.8453], ["Hf", 0.8232, 0.0699, 0.1658], ["O", 0.2768, 0.1554, 0.6073], ["O", 0.758, 0.7504, 0.4228], ["O", 0.2888, 0.2522, 0.9446], ["O", 0.101, 0.9364, 0.6248], ["Hf", 0.7325, 0.2516, 0.6757], ["O", 0.4468, 0.8731, 0.8711], ["O", 0.5432, 0.5393, 0.4379], ["O", 0.2381, 0.6663, 0.3054], ["O", 0.359, 0.6205, 0.8195], ["O", 0.7853, 0.2113, 0.0527], ["O", 0.37, 0.6662, 0.5508], ["N", 0.4284, 0.4572, 0.2568], ["Hf", 0.0409, 0.7766, 0.6857], ["O", 0.0047, 0.3666, 0.8539], ["Nb", 0.6001, 0.4277, 0.313], ["Hf", 0.7361, 0.832, 0.5854], ["N", 0.8903, 0.8764, 0.7293], ["Hf", 0.0668, 0.2693, 0.2186], ["Nb", 0.8658, 0.5895, 0.4685], ["O", 0.5693, 0.864, 0.1337], ["O", 0.276, 0.8738, 0.4808], ["O", 0.5954, 0.2906, 0.3883], ["N", 0.4537, 0.2424, 0.1225], ["Nb", 0.4424, 0.1873, 0.9616], ["Hf", 0.3658, 0.5798, 0.3835], ["O", 0.3114, 0.3863, 0.7616], ["O", 0.058, 0.1425, 0.7831], ["O", 0.3018, 0.7366, 0.0378], ["Hf", 0.6381, 0.7959, 0.2801], ["O", 0.3238, 0.9172, 0.1971], ["O", 0.4712, 0.7571, 0.3516], ["O", 0.9285, 0.634, 0.7955], ["O", 0.9574, 0.4181, 0.1896], ["O", 0.388, 0.0422, 0.0416], ["Hf", 0.4225, 0.8696, 0.0512], ["O", 0.1186, 0.5589, 0.9261], ["Hf", 0.9532, 0.0481, 0.6361], ["Nb", 0.2309, 0.6781, 0.9041], ["O", 0.3732, 0.1119, 0.8027], ["O", 0.6586, 0.9361, 0.7264], ["Hf", 0.8298, 0.5502, 0.1991], ["O", 0.8032, 0.896, 0.2393], ["O", 0.8805, 0.6671, 0.0743], ["Hf", 0.3546, 0.0994, 0.2204], ["O", 0.4592, 0.0827, 0.3536], ["O", 0.5782, 0.0903, 0.892], ["O", 0.8772, 0.2212, 0.5759], ["O", 0.8612, 0.955, 0.506], ["O", 0.5429, 0.3258, 0.8993], ["O", 0.148, 0.6102, 0.6873], ["O", 0.6867, 0.4143, 0.1669], ["Hf", 0.8016, 0.6379, 0.9252], ["Nb", 0.4876, 0.4895, 0.8682], ["Hf", 0.9158, 0.8381, 0.3668], ["O", 0.2422, 0.2344, 0.2115], ["O", 0.979, 0.7409, 0.5245], ["O", 0.4893, 0.502, 0.6938], ["O", 0.7131, 0.1099, 0.2884], ["O", 0.8715, 0.0206, 0.9731], ["N", 0.6339, 0.5453, 0.9108], ["O", 0.1755, 0.4226, 0.1264], ["O", 0.614, 0.9189, 0.4632], ["O", 0.0652, 0.8797, 0.2976], ["O", 0.9655, 0.1286, 0.2367], ["Hf", 0.3068, 0.5235, 0.6474], ["Hf", 0.4527, 0.8221, 0.5184], ["Hf", 0.0301, 0.4336, 0.0218], ["Nb", 0.2112, 0.0394, 0.5188], ["O", 0.58, 0.7418, 0.6153], ["O", 0.3929, 0.4776, 0.0087], ["O", 0.7846, 0.2994, 0.8423], ["O", 0.7774, 0.6476, 0.6114], ["N", 0.7628, 0.496, 0.3849], ["O", 0.8285, 0.1011, 0.76], ["Hf", 0.0222, 0.4941, 0.7354], ["Hf", 0.2313, 0.2302, 0.7698], ["O", 0.9292, 0.6522, 0.318], ["Hf", 0.6195, 0.5593, 0.5924], ["O", 0.6742, 0.6427, 0.2178], ["Nb", 0.0161, 0.3161, 0.5301], ["O", 0.0641, 0.1278, 0.5176], ["O", 0.2899, 0.4637, 0.4882], ["O", 0.0747, 0.3338, 0.3832], ["O", 0.1527, 0.7987, 0.8305], ["O", 0.6175, 0.1495, 0.5998]]}, "structure_after_r2scan": {"lattice_angstrom": [[11.131, -0.051, -0.016], [-0.051, 11.448, -0.119], [-0.016, -0.119, 11.381]], "sites_fractional": [["Hf", 0.9395, 0.1911, 0.8999], ["Hf", 0.6801, 0.3226, 0.0298], ["O", 0.6846, 0.3911, 0.6585], ["O", 0.7756, 0.804, 0.9426], ["Nb", 0.3425, 0.3898, 0.1256], ["O", 0.1026, 0.3341, 0.6541], ["O", 0.0125, 0.2575, 0.045], ["Hf", 0.2309, 0.8377, 0.2842], ["O", 0.4189, 0.956, 0.6182], ["O", 0.8043, 0.4528, 0.0262], ["Hf", 0.6196, 0.0986, 0.4357], ["N", 0.9419, 0.4694, 0.5729], ["O", 0.2498, 0.0939, 0.3497], ["Nb", 0.5035, 0.009, 0.7497], ["Nb", 0.8101, 0.9315, 0.8504], ["Hf", 0.8299, 0.0642, 0.1856], ["O", 0.2838, 0.1653, 0.594], ["O", 0.7538, 0.7486, 0.4161], ["O", 0.2866, 0.2639, 0.9318], ["O", 0.118, 0.9406, 0.6085], ["Hf", 0.7094, 0.2328, 0.7166], ["O", 0.4647, 0.8981, 0.8617], ["O", 0.5234, 0.5237, 0.4565], ["O", 0.2391, 0.6702, 0.2892], ["O", 0.3521, 0.6351, 0.815], ["O", 0.7382, 0.182, 0.0982], ["O", 0.349, 0.6801, 0.5417], ["N", 0.424, 0.4549, 0.2601], ["Hf", 0.0661, 0.79, 0.672], ["O", 0.001, 0.3666, 0.8616], ["Nb", 0.583, 0.4128, 0.3369], ["Hf", 0.7317, 0.8254, 0.5867], ["N", 0.9149, 0.8732, 0.7343], ["Hf", 0.0744, 0.2693, 0.2162], ["Nb", 0.8694, 0.5888, 0.4742], ["O", 0.5672, 0.8626, 0.1273], ["O", 0.2891, 0.8911, 0.4399], ["O", 0.5776, 0.2766, 0.4126], ["N", 0.4729, 0.2659, 0.1001], ["Nb", 0.4416, 0.2032, 0.9398], ["Hf", 0.3549, 0.5812, 0.3802], ["O", 0.2989, 0.396, 0.7479], ["O", 0.0661, 0.1394, 0.7782], ["O", 0.3004, 0.752, 0.0364], ["Hf", 0.6478, 0.783, 0.2584], ["O", 0.3184, 0.9408, 0.1733], ["O", 0.4858, 0.7411, 0.3427], ["O", 0.8921, 0.5921, 0.8241], ["O", 0.9543, 0.4062, 0.202], ["O", 0.4177, 0.0596, 0.0298], ["Hf", 0.4265, 0.8831, 0.034], ["O", 0.1186, 0.5557, 0.919], ["Hf", 0.9561, 0.0474, 0.635], ["Nb", 0.225, 0.6822, 0.9065], ["O", 0.3691, 0.114, 0.7928], ["O", 0.67, 0.9202, 0.7376], ["Hf", 0.8281, 0.5263, 0.2122], ["O", 0.8038, 0.8911, 0.2412], ["O", 0.9356, 0.6079, 0.0797], ["Hf", 0.3741, 0.1118, 0.2052], ["O", 0.4953, 0.0707, 0.3178], ["O", 0.587, 0.1328, 0.8488], ["O", 0.8614, 0.2158, 0.5947], ["O", 0.8656, 0.9445, 0.5108], ["O", 0.5443, 0.3448, 0.8928], ["O", 0.1365, 0.6148, 0.6891], ["O", 0.6781, 0.4058, 0.1977], ["Hf", 0.7911, 0.6304, 0.963], ["Nb", 0.4833, 0.5059, 0.863], ["Hf", 0.9178, 0.831, 0.3724], ["O", 0.2547, 0.2426, 0.1902], ["O", 0.9812, 0.7379, 0.5222], ["O", 0.4813, 0.5166, 0.6889], ["O", 0.759, 0.1096, 0.3377], ["O", 0.8828, 0.0299, 0.9766], ["N", 0.6175, 0.5817, 0.9022], ["O", 0.1704, 0.4272, 0.1225], ["O", 0.6144, 0.9198, 0.474], ["O", 0.0668, 0.8837, 0.3005], ["O", 0.9868, 0.1198, 0.2282], ["Hf", 0.2994, 0.5359, 0.6418], ["Hf", 0.4542, 0.8196, 0.5047], ["Hf", 0.0151, 0.4494, 0.0289], ["Nb", 0.2159, 0.0535, 0.4993], ["O", 0.5764, 0.731, 0.6009], ["O", 0.3851, 0.4962, 0.0067], ["O", 0.78, 0.2748, 0.88], ["O", 0.7816, 0.6492, 0.6139], ["N", 0.7445, 0.499, 0.4015], ["O", 0.8318, 0.091, 0.764], ["Hf", 0.0119, 0.4945, 0.7465], ["Hf", 0.2292, 0.2365, 0.7543], ["O", 0.9293, 0.642, 0.323], ["Hf", 0.6294, 0.5441, 0.5983], ["O", 0.7078, 0.6549, 0.1607], ["Nb", 0.9929, 0.3128, 0.5321], ["O", 0.0605, 0.1279, 0.513], ["O", 0.2692, 0.4741, 0.4843], ["O", 0.0563, 0.321, 0.3857], ["O", 0.1503, 0.8035, 0.8341], ["O", 0.6036, 0.124, 0.619]]}, "run_times": ["r²SCAN and HSE06 on the channel's crystal in our DFT code (8 atoms): 279 s on 16 vCPUs (AMD EPYC).", "melt, quench and vibrations of the glass with PET-MAD, 6 runs (101 atoms): 1,010 to 2,439 s each on 4 vCPUs (AMD EPYC, Intel Xeon).", "r²SCAN relaxation of the glass in our DFT code, 6 runs (101 atoms): 142 to 716 s each on 16 vCPUs (AMD EPYC, Intel Xeon).", "levels of the glass in our DFT code, once with HSE06 and twice with dielectric-dependent PBE0, 6 runs (101 atoms): 367 to 940 s each on 16 vCPUs (AMD EPYC, Intel Xeon).", "melt and quench of the insulator on the channel with PET-MAD, 10 runs (240 atoms): 1,214 to 1,780 s each on 16 vCPUs (AMD EPYC).", "r²SCAN relaxation of the stack in our DFT code, 10 runs (240 atoms): 435 to 1,199 s each on 16 vCPUs (Intel Xeon)."]}